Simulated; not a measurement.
{"material": "Pna2₁ MgSiN₂(010) on R-3c GaF₃(01-12)", "family": "junctions of semiconductors and insulators", "design": {"substrate": "GaF3", "film": "MgSiN2", "fit": 1}, "method": "One abrupt interface between two stoichiometric slabs in vacuum, at 0 K, with the film strained to the substrate. Indices are on the axes of each space group's standard setting. Each crystal was relaxed beforehand in r²SCAN+rVV10 in VASP. The learned potential PET-MAD ranked its faces and endings, and with D3 chose the arrangement, and but for magnetic metals and some other magnets set the film's thinning and inner displacements and each slab's far face, which DFT holds as they are. r²SCAN+rVV10 in our DFT code (PAW, 480 eV, dipole correction) relaxed up to 6 Å on each side of the interface, and the same atoms of each slab alone, for up to three pairs of endings. The values are those of the pair with the highest work of separation less the cost of its two cuts, which is the potential's less what the bare slabs gain in DFT. Band edges are those of the unstrained bulk crystals in HSE06, plus any spin–orbit shift from r²SCAN in VASP, lined up by the atoms' potentials in each slab's middle, and followed to the interface along any field there.", "check_against_measurements": {"summary": "The valence offsets were compared with published measurements on 103 pairs, whatever face was measured, and the conduction offsets on 40, many of them derived from measured gaps. They were 0.91 and 0.93 eV off (root mean square). Half of the valence offsets were within 0.38 eV, but 19 missed by over 1 eV, and the worst by 3.9 eV. Sorted afterwards, those with a face that is said to be made neutral by a partly filled plane, or with a warning of a field, did no better than predicting no change, and those with a gap of over 6 eV were about 1.2 eV off. The work and the dipole are unchecked. About a fifth of the library was added after this comparison: most of its magnets, ordered alloys and semimetals, every crystal of over 24 atoms, and those with Pr, Nd or a noble gas.", "properties": {"valence offset": {"bar": "missed, with a mean error in a change of 0.92 eV, against a bar of 0.35 and 1.76 for predicting no change", "least_change_taken_as_resolved": "0.95 eV"}, "conduction offset": {"bar": "missed, with a mean error in a change of 0.70 eV, against a bar of 0.35 and 1.42 for predicting no change", "least_change_taken_as_resolved": "0.95 eV"}}}, "known_limit": "Our DFT code often warns that a k-mesh, which is shifted off Γ, lacks the crystal's symmetry. For 107 bulk crystals with that warning, the HSE06 gaps were within 0.1 eV of VASP's. Its effect on the slabs is untested.", "warnings": ["Nothing tests how far the two crystals would react in time, or whether this interface could be grown. Other faces, endings or oxygen contents can give very different values."], "caution": "Some of these results are doubtful; see the notes after them.", "substrate": {"formula": "GaF3", "space_group": "R-3c", "lattice_lengths_A": [4.829, 4.829, 13.186], "face": "(01-12)", "cells_in_the_ending": 1, "outer_planes_before_relaxing": "F, F₂ at 1.3 Å, Ga₂ at 1.8 Å, F₂ at 2.2 Å (the cut goes through a plane of F₂, and leaves it partly filled, with F)", "on_the_relaxed_bare_face": "each element's outermost atom lies at a depth of 0.0 Å for F and 1.6 Å for Ga", "hse06_gap_eV": 7.76, "r2scan_rvv10_gap_without_spin_orbit_coupling_eV": 6.19, "spin_orbit_coupling_included": true, "bare_ionisation_energy_eV": 13.36, "bare_electron_affinity_eV": 5.6}, "film": {"formula": "MgSiN2", "space_group": "Pna2_1", "lattice_lengths_A": [5.261, 6.445, 4.974], "face": "(010)", "cells_in_the_ending": 1, "outer_planes_before_relaxing": "MgSiN, N at 0.4 Å, MgSiN at 1.7 Å, N at 2.0 Å", "on_the_relaxed_bare_face": "each element's outermost atom lies at a depth of 0.0 Å for N, 0.1 Å for Mg and 0.5 Å for Si", "note": "The lattice lengths are the unstrained crystal's, and the bare levels the strained film's.", "hse06_gap_eV": 5.59, "r2scan_rvv10_gap_without_spin_orbit_coupling_eV": 4.77, "spin_orbit_coupling_included": false, "bare_ionisation_energy_eV": 6.44, "bare_electron_affinity_eV": 0.85}, "fit": "1 cell of MgSiN₂(010) on 1 of GaF₃(01-12), with [001] along [2-1-10], in 25.1 Å² and 96 atoms; the film is strained by −1.1% and −2.9% in the plane and +1.8% along its normal", "values": {"valence_offset_eV": 4.33, "conduction_offset_eV": 2.15, "work_of_separation_J_per_m2": 2.11, "shortest_distance_across_A": 1.73, "interface_dipole_eV": -2.6, "alignment": "staggered (type II), with the lower conduction edge in GaF₃ and the higher valence edge in MgSiN₂"}, "standard_errors": {}, "definitions": {"valence_offset_eV": "The film's valence edge less the substrate's.", "conduction_offset_eV": "The film's conduction edge less the substrate's.", "work_of_separation_J_per_m2": "The energy to part the interface into two relaxed slabs, with the film still strained.", "shortest_distance_across_A": "The shortest distance between an atom of the substrate and one of the film.", "interface_dipole_eV": "How far joining raises the film's levels against the substrate's, from where a common vacuum level puts them."}, "search": ["the learned potential PET-MAD, with D3's dispersion, relaxed 64 placings of 2 pairs of endings, and has a work of separation of 2.16 J/m² for this one", "GaF₃ ends, before relaxing and in one cell of its face, in F, F₂ at 1.3 Å, Ga₂ at 1.8 Å, F₂ at 2.2 Å (the cut goes through a plane of F₂, and leaves it partly filled, with F)", "MgSiN₂ ends, before relaxing and in one cell of its face, in MgSiN, N at 0.4 Å, MgSiN at 1.7 Å, N at 2.0 Å"], "other_endings": ["in the same DFT with MgSiN₂ ending in another arrangement of the same planes, which ranks 0.58 J/m² behind: valence offset +3.98 eV, conduction offset +1.81 eV, dipole −2.94 eV and work of separation 1.74 J/m², with a bare ionisation energy of 6.44 eV for MgSiN₂ and Mg–F nearest across (its joined cell's furthest atom, of F, moved 0.75 Å)"], "bonding": "shortest distance across 1.73 Å (Si–F, the film's atom first); contacts within 1.17 times their covalent radii and 0.7 Å of both atoms' shortest: Si–F 4.0 per nm² at 1.73 Å, N–Ga 4.0 per nm² at 1.94 Å, Mg–F 8.0 per nm² at 2.18–2.27 Å", "structure": {"cell_A": [[4.829, 0.0, 0.0], [0.0, 5.205, 0.0], [0.0, 0.0, 53.76]], "symbols": "F F F Ga Ga F F F F F F Ga Ga F F F F F F Ga Ga F F F F F F Ga Ga F F F F F F Ga Ga F F F F F F Ga Ga F F F N Si Mg N N Mg Si N N Si Mg N N Mg Si N N Si Mg N N Mg Si N N Si Mg N N Mg Si N N Si Mg N N Mg Si N N Si Mg N N Mg Si N", "substrate_atoms": 48, "positions_from_the_learned_potential_A": [[1.8, 4.51, 6.87], [4.04, 0.24, 8.15], [3.49, 2.79, 8.09], [2.46, 4.38, 8.48], [4.83, 1.75, 8.82], [0.97, 3.29, 9.1], [1.56, 0.81, 9.09], [4.11, 1.61, 10.5], [3.03, 4.22, 10.34], [1.52, 2.46, 11.71], [0.89, 5.07, 11.7], [0.01, 1.45, 12.23], [2.43, 4.06, 12.15], [3.29, 0.45, 12.67], [3.95, 3.06, 12.67], [1.76, 3.87, 13.95], [0.66, 1.27, 13.95], [3.95, 4.69, 15.24], [3.29, 2.08, 15.24], [2.41, 3.69, 15.72], [0.0, 1.09, 15.72], [0.88, 2.69, 16.2], [1.54, 0.09, 16.2], [4.17, 0.91, 17.48], [3.07, 3.51, 17.48], [1.54, 1.72, 18.77], [0.88, 4.32, 18.77], [0.0, 0.72, 19.25], [2.41, 3.33, 19.25], [3.29, 4.93, 19.73], [3.95, 2.33, 19.73], [1.76, 3.15, 21.02], [0.66, 0.54, 21.02], [3.95, 3.96, 22.3], [3.29, 1.36, 22.3], [2.42, 2.96, 22.78], [0.0, 0.36, 22.72], [0.88, 1.96, 23.26], [1.52, 4.56, 23.26], [4.12, 0.14, 24.5], [3.06, 2.83, 24.62], [1.62, 0.97, 25.59], [0.94, 3.58, 25.65], [0.13, 5.17, 26.12], [2.33, 2.55, 26.38], [3.73, 3.97, 26.98], [4.11, 1.57, 26.61], [1.39, 4.98, 27.66], [1.74, 5.04, 46.89], [2.24, 3.57, 46.39], [4.52, 5.13, 46.75], [3.86, 3.18, 46.5], [1.44, 2.68, 45.21], [2.08, 0.79, 45.1], [4.55, 2.57, 45.05], [4.16, 0.88, 44.87], [4.14, 3.49, 43.62], [4.57, 5.18, 43.43], [2.06, 3.36, 43.36], [1.45, 0.1, 43.23], [3.86, 0.58, 41.98], [4.48, 2.53, 41.79], [2.15, 0.7, 41.78], [1.73, 2.39, 41.57], [1.73, 4.99, 40.35], [2.15, 3.31, 40.14], [4.48, 5.13, 40.13], [3.87, 3.18, 39.95], [1.45, 2.7, 38.69], [2.07, 0.75, 38.52], [4.57, 2.58, 38.5], [4.14, 0.89, 38.3], [4.14, 3.5, 37.07], [4.57, 5.18, 36.87], [2.07, 3.36, 36.85], [1.45, 0.1, 36.67], [3.86, 0.58, 35.42], [4.48, 2.53, 35.24], [2.15, 0.7, 35.22], [1.73, 2.39, 35.02], [1.73, 4.99, 33.79], [2.15, 3.31, 33.57], [4.49, 5.12, 33.58], [3.86, 3.18, 33.38], [1.45, 2.71, 32.12], [2.07, 0.77, 32.0], [4.57, 2.56, 31.93], [4.14, 0.87, 31.81], [4.16, 3.46, 30.47], [4.53, 5.17, 30.36], [2.05, 3.36, 30.2], [1.41, 0.12, 30.2], [3.8, 0.63, 29.0], [4.46, 2.52, 28.5], [2.15, 0.78, 28.84], [1.76, 2.35, 28.25]], "relaxed_positions_A": [[1.8, 4.51, 6.87], [4.04, 0.24, 8.15], [3.49, 2.79, 8.09], [2.46, 4.38, 8.48], [4.83, 1.75, 8.82], [0.97, 3.29, 9.1], [1.56, 0.81, 9.09], [4.11, 1.61, 10.5], [3.03, 4.22, 10.34], [1.52, 2.46, 11.71], [0.89, 5.07, 11.7], [0.01, 1.45, 12.23], [2.43, 4.06, 12.15], [3.29, 0.45, 12.67], [3.95, 3.06, 12.67], [1.76, 3.87, 13.95], [0.66, 1.27, 13.95], [3.95, 4.69, 15.24], [3.29, 2.08, 15.24], [2.41, 3.69, 15.72], [0.0, 1.09, 15.72], [0.88, 2.69, 16.2], [1.54, 0.09, 16.2], [4.17, 0.91, 17.48], [3.07, 3.51, 17.48], [1.54, 1.72, 18.77], [0.88, 4.32, 18.77], [0.0, 0.72, 19.25], [2.41, 3.33, 19.25], [3.29, 4.93, 19.73], [3.95, 2.33, 19.73], [1.76, 3.15, 21.02], [0.66, 0.54, 21.02], [3.95, 3.96, 22.3], [3.29, 1.36, 22.3], [2.42, 2.96, 22.81], [-0.0, 0.36, 22.75], [0.87, 1.97, 23.22], [1.53, 4.58, 23.23], [4.14, 0.14, 24.5], [3.05, 2.82, 24.6], [1.6, 1.0, 25.58], [0.96, 3.61, 25.63], [0.12, 5.19, 26.15], [2.31, 2.57, 26.41], [3.72, 3.97, 26.95], [4.09, 1.59, 26.59], [1.41, 4.98, 27.65], [1.73, 5.04, 46.91], [2.24, 3.57, 46.41], [4.52, 5.13, 46.78], [3.85, 3.18, 46.52], [1.43, 2.68, 45.24], [2.07, 0.79, 45.12], [4.54, 2.56, 45.07], [4.15, 0.88, 44.89], [4.14, 3.49, 43.64], [4.56, 5.18, 43.45], [2.06, 3.36, 43.38], [1.44, 0.1, 43.25], [3.86, 0.58, 42.0], [4.48, 2.52, 41.82], [2.15, 0.7, 41.8], [1.73, 2.38, 41.6], [1.73, 4.99, 40.37], [2.15, 3.3, 40.17], [4.48, 5.13, 40.15], [3.86, 3.18, 39.97], [1.44, 2.7, 38.72], [2.06, 0.75, 38.54], [4.56, 2.57, 38.52], [4.14, 0.89, 38.32], [4.14, 3.49, 37.09], [4.56, 5.18, 36.89], [2.06, 3.35, 36.87], [1.44, 0.09, 36.69], [3.86, 0.58, 35.44], [4.48, 2.52, 35.26], [2.15, 0.7, 35.24], [1.73, 2.38, 35.04], [1.73, 4.99, 33.81], [2.15, 3.3, 33.6], [4.48, 5.11, 33.61], [3.86, 3.18, 33.39], [1.45, 2.71, 32.13], [2.06, 0.76, 32.02], [4.56, 2.56, 31.94], [4.14, 0.86, 31.81], [4.16, 3.45, 30.47], [4.53, 5.17, 30.36], [2.05, 3.36, 30.23], [1.42, 0.12, 30.2], [3.82, 0.61, 28.98], [4.46, 2.52, 28.53], [2.17, 0.77, 28.84], [1.76, 2.34, 28.26]], "largest_force_eV_per_A": 0.023}, "notes_on_the_results": {"warnings": ["GaF₃'s bare levels, and so the dipole, are those of its partly filled plane, and may be far from a real surface's. So may the line-up, where the crystals hardly bond.", "The calculated cell of GaF₃ differs in shape from its measured one by over 5%, so the fit and the strains may not be the real crystal's."]}, "run_times": ["structure search with the learned potential PET-MAD and D3 (96 atoms): 308 s on 16 vCPUs (AMD EPYC).", "r²SCAN+rVV10 potentials and edges of a bulk crystal in our DFT code, 2 runs (8 to 16 atoms): 6 to 7 s each on 16 vCPUs (AMD EPYC).", "HSE06 band edges of a bulk crystal in our DFT code, 2 runs (8 to 16 atoms): 15 to 16 s each on 16 vCPUs (AMD EPYC, Intel Xeon).", "r²SCAN+rVV10 relaxation of a slab in our DFT code, 5 runs (48 to 96 atoms): 36 to 334 s each on 16 vCPUs (AMD EPYC).", "r²SCAN+rVV10 single point of a slab in our DFT code, 5 runs (48 to 96 atoms): 19 to 85 s each on 16 vCPUs (AMD EPYC, Intel Xeon)."]}